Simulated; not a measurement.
{"formula": "K3Cr(OH)6", "space_group": "R-3c", "property": "magnetic ground state among collinear orders", "method": {"name": "r²SCAN+U (U = 1 eV on Cr)", "program": "dft", "known_error": "On oxides and halides with a U in our tests, it told rightly whether a magnet has a net moment or is an antiferromagnet in 158 of 184, missed measured ordered moments by 0.3 μB on average, and gave an order to 10 of 11 that really have none. Its competing phases and elements may have used one too. Put on one zero, their energies agreed within 0.13 meV per atom in nine of ten, but about one magnetic run in fifty ended in another state."}, "notes": ["The moments are spins alone, and a site's is that within a sphere whose radius is about 0.4 of its atom's shortest bond.", "In our tests on oxides, the gap in r²SCAN with a U missed measured ones by 0.5 eV on average, and was about as often too wide as too narrow."], "caution": "Some of these results are doubtful; see the notes after them.", "structure": {"cell": {"a": 10.644, "c": 11.082}, "sites": [["K", "18e", 0.3777, 0, 0.25], ["Cr", "6b", 0, 0, 0], ["O", "36f", 0.0127, 0.1595, 0.3934], ["H", "36f", 0.0605, 0.1547, 0.3214]], "relaxed_in": "r²SCAN+U (U = 1 eV on Cr)", "starting_structure": "a calculated one from the Materials Project"}, "values": {"magnetic_order": "antiferromagnetic", "kind_of_order_is_decided_in_this_method": true, "net_moment_μB_per_formula_unit": 0.0, "site_moments_μB": {"Cr": [2.49, -2.49]}, "list_of_orders": [{"order": "the ground state's order (spins opposed in all of the Cr–Cr pairs at 5.54 Å, all at 6.42 Å and none at 7.17 Å)", "energy_meV_per_magnetic_atom": -1.1}, {"order": "spins opposed in all of the Cr–Cr pairs at 5.54 Å, 1/3 at 6.42 Å and 2/3 at 7.17 Å", "energy_meV_per_magnetic_atom": -1.1}, {"order": "spins opposed in half of the Cr–Cr pairs at 5.54 Å, half at 6.42 Å and 1/3 at 7.17 Å", "energy_meV_per_magnetic_atom": -0.6}, {"order": "spins opposed in half of the Cr–Cr pairs at 5.54 Å, half at 6.42 Å and all at 7.17 Å", "energy_meV_per_magnetic_atom": -0.6}, {"order": "parallel spins", "energy_meV_per_magnetic_atom": 0}]}, "ground_state": {"method": "r²SCAN+U", "program": "dft", "energy_above_hull_meV_per_atom": 0}, "notes_on_the_results": {"notes": ["By their coarse meshes of k-points, the list's energies can be several meV off.", "Spins are opposed in all of the Cr–Cr pairs at 5.54 Å and in all at 6.42 Å. The spins form alternating (101) layers, 3.5 Å apart.", "This is the lowest state found from seven collinear starts. The list's distances and energies, per Cr, are from rougher runs with fewer k-points, on the structure relaxed from parallel spins. With the full k-points, and relaxed only where that promised a gain, this state lies 1.1 meV per Cr below parallel spins. Relaxing this order promised next to no gain, so its structure is the one to which the parallel start relaxed. The list leaves out further states, from 0.0 up."]}}